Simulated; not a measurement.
{"formula": "MgNi6Ga5", "space_group": "Cmmm", "property": "optical response and colour of a metal", "method": {"name": "r²SCAN", "program": "dft", "known_error": "In our tests on 21 metals, its reflectance near 633 nm missed the measured one by 4 percentage points in the median, but by 19 to 28 in copper, TiN and AuAl₂, and in an earlier test by 38 in VN."}, "notes": ["The spectrum is that of independent particles, without local fields or spin–orbit coupling. The free electrons' damping isn't calculated, but taken as 0.1 eV. The transitions between bands are smeared by 0.1 eV, and their lifetimes, which would smooth peaks and dips, are left out.", "A reflectance is a flat surface's at normal incidence, and the colour is that of its mirror reflection in daylight. They and ε are means over polarisations. The film is free-standing and has that mean ε, and the sunlight is AM1.5G. The sphere is far smaller than the wavelength, and a value for a range is a mean over photon energy. The dip is the lowest clear local minimum from 390 to 750 nm, and its place is only rough.", "The lowest plasmon is taken as the first energy at which ε₁ rises through zero with an ε₂ under 2, or under 5 if that zero is sharp. The strongest peak of energy loss can lie far higher. Over 8 eV ε₁ often grazes zero, so the plasmon can be many eV wide, and another zero could have counted. Its energy hasn't been tested against measurement."], "values": {"unscreened_plasma_energy_of_free_electrons_eV": 6.19, "least_unscreened_plasma_energy_over_polarisations_eV": 5.89, "polarisation_of_plasmon_and_onset": "along a", "lowest_plasmon_eV": 16.97, "interband_onset_eV": null, "reflectance_percent": {"450 nm": 39, "550 nm": 42, "633 nm": 44, "650 nm": 45}, "permittivity_at_633_nm": {"ε1": -1.0, "ε2": 9.5}, "dip_in_reflectance": {"wavelength_nm": 580, "reflectance_percent": 41}, "interband_ε2": {"0.5 eV": 69, "0.75 eV": 15, "1 eV": 6.9, "1.25 eV": 6.6, "1.5 eV": 7.2, "2 eV": 9.0, "3 eV": 7.9, "5 eV": 10}, "plasmonic_quality_−ε1/ε2_at_633_nm": 0.11, "colour_CIELAB": {"L*": 71, "a*": -3, "b*": 3, "C*": 4}, "sunlight_absorbed_by_an_opaque_piece_percent": 39, "daylight_through_a_10_nm_film_percent": 39, "width_of_hyperbolic_range_eV": 0.0, "absorption_of_a_small_sphere_in_water_um2_per_um3": {"400 to 700 nm": 23, "700 to 1350 nm": 8.7}, "mean_interband_ε2_from_800_to_2500_nm": 15}, "structure": {"cell": {"a": 4.099, "b": 12.348, "c": 5.761}, "sites": [["Mg", "2a", 0, 0, 0], ["Ni", "4l", 0, 0.5, 0.2659], ["Ni", "8n", 0, 0.1748, 0.253], ["Ga", "2d", 0, 0, 0.5], ["Ga", "4i", 0, 0.3393, 0], ["Ga", "4j", 0, 0.3356, 0.5]], "relaxed_in": "r²SCAN", "starting_structure": "a calculated one from the Alexandria database"}, "ground_state": {"method": "r²SCAN", "program": "dft", "energy_above_hull_meV_per_atom": 26, "magnetic_order": "none"}, "notes_on_the_results": {"notes": ["The free electrons' plasma energy is 6.19 eV (6.7 along a, 5.9 along b and 6.0 along c). The plasmon is given for light polarised along a, where the crystal conducts best. That polarisation's ε₁ first rises through zero at 2.08 eV, but with an ε₂ of 9.9 that is too damped to count as a plasmon. The lowest zero that is sharp, or has little loss, is the plasmon at 16.97 eV.", "Up to 8 eV, the mean ε₂ of the transitions between bands has local peaks of 12 at 2.4 eV, 16 at 4.4 eV and 13 at 5.9 eV. For light polarised along a, the ε₂ of the transitions between bands is already over 1 at 0.3 eV, the lowest energy that is looked at, so no onset is given. A clear window, in which it stays under 1 just above the plasmon, is looked for only where the plasmon lies under 5 eV.", "At 633 nm, depending on the polarisation, it reflects 45% along a, 44% along b and 42% along c, a contrast of 2 points by the unrounded values.", "Between 0.5 and 5 eV, a small sphere of it in water absorbs with its most prominent peak at 3.04 eV, where its cross-section for each volume is 29 μm² per μm³ and ε is 1.1 + 7.8i for the polarisation that absorbs most. By 5 eV that cross-section has risen further, to 42. The sphere's plasmon needs ε₁ near −3.5 and a small ε₂.", "From 4.40 eV to 4.76 eV, ε₁ is negative for one polarisation and positive for another, and that is the widest of several such stretches. But to count as hyperbolic it has to be larger in size than ε₂ in both, and no such range is 0.05 eV wide. Within that stretch it comes nearest at 4.51 eV, where ε is 0.27 + 14i along a, 1.2 + 14i along b and −1.1 + 13i along c."]}, "run_times": {"this_property": ["r²SCAN single point with independent-particle optics (12 atoms, 432 k-points, 216-point k-mesh for the optics, 172 bands, k·p interpolation between the k-points): 2.9 min on 4 vCPUs (AMD EPYC)."]}}